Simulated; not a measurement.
{"material": "amorphous SiO₂/largely crystalline HfO₂ with an oxide layer of 75% V and 25% Mg", "family": "dipole layers between amorphous silica and largely crystalline hafnia", "design": {"dopant": "Mg", "codopant": "V", "share": 75}, "added_cations_1e14_per_cm2": {"Mg": 1.81, "V": 5.44}, "method": "Learned potentials made this structure. NEP89 quenched the two films, and PET-MAD relaxed them, and then, with every mass set to 25 u, melted the middle of the stack at 5000 K, held it at 3200 K for 4.5 ps, cooled it to 1400 K in 9 ps and then to 100 K, and relaxed it. r²SCAN at 500 eV (PAW, Γ point, dipole correction) then relaxed it for up to 12 steps, towards 0.12 eV/Å. Atoms tagged 0 stayed where the potentials put them, and those tagged 2 moved as one body. The undoped stacks' and crystalline oxides' values were calculated beforehand in the DFT code, with the same PAW files. A threshold shift is the vacuum step of a blank, which is the same stack with a layer of HfO₂, less this stack's.", "check_against_measurements": "This method missed its check: for six elements, differences between mean shifts were 0.32 V off, where 0.25 was allowed and predicting no change gives 0.44. That supports a large change's direction, and not its size. The other quantities are unchecked. No measured shift was compared for V.", "limits": "There is no silicon channel, gate metal or fixed charge, and the layer was put at the interface by hand. The potentials have no explicit long-range electrostatics. PET-MAD's energies favour large dipoles more than r²SCAN's do, so it probably exaggerates differences between layers. The slab's free faces can set its gap. The melt's height is fixed by an assumed volume for each oxide, which the added thickness mostly repeats.", "note": "This is one small glass. Its step scatters from glass to glass by 0.6 to 1.2 V, depending on the layer, so only the mean of many is a prediction. A state's shares are as the DFT code divides it among the atoms, and another division would give other shares.", "zero_of_the_shifts": "The blank only adds HfO₂ to HfO₂, which should shift nothing, yet its vacuum step lies 0.26 ± 0.05 V from that of the stack with no layer, for an unknown cause. So the zero of these shifts is unsure by about that much, and those from the blank were mostly more negative than the measured ones. This layer's mean shift is negative from the blank and positive from the stack with no layer, so the calculation doesn't show which way it moves a threshold.", "threshold_shift_of_all_cells_V": {"mean": -0.154, "standard_error": 0.07, "cells": 122, "mean_from_the_stack_with_no_layer": 0.121}, "r2SCAN": {"vacuum_step_hafnia_less_silica_eV": -2.396, "slab_gap_eV": 1.131, "highest_filled_state_shares": {"O": 0.95, "Si": 0.03, "Hf": 0.0, "V": 0.0, "Mg": 0.02}, "lowest_empty_state_shares": {"O": 0.21, "Si": 0.0, "Hf": 0.02, "V": 0.77, "Mg": 0.0}, "threshold_shift_V": 0.716, "largest_force_left_eV_per_angstrom": 0.072, "dopants": {"Mg": {"effective_coordination_number": 3.99, "oxygen_bond_angstrom": 1.992, "share_of_its_oxygens_on_Si": 0.44, "share_of_its_oxygens_on_Hf": 0.44}, "V": {"effective_coordination_number": 4.02, "oxygen_bond_angstrom": 1.744, "share_of_its_oxygens_on_Si": 0.09, "share_of_its_oxygens_on_Hf": 0.64}}, "Si_O_Si_bridges": 45, "oxygens_on_one_Si": 6, "O_O_bonds": 0}, "structure_from_the_learned_potentials": {"cell_angstrom": [10.5, 10.5, 30.0], "elements": "O O Si O O Si O Si Si O O O Si O O O O O O O O O O Si O O O O O Si Si O Si Si O O O O Si O O O O Si Si O Si Si Si O O Si Si O Si O O O Si O O O Si O Si O O Si O O O Si O O Hf O O O Hf O Hf O O O O O O Hf O O Hf O O O O O Hf O Hf O Hf O Hf O Hf Hf O Hf Hf Hf O Hf O O Hf O O Hf O Hf O Hf O O O O O O O O Hf Hf O Hf O O O O Hf O Hf O O O O V O O O O Mg O O O O O V V O V V O O V Mg O O O O", "tags": "1011100100000111101111000110011001011110001000101000001011010010000110101212212112111221121111211222112222122221212121221122122111121112222112121111111111111111111111111", "positions_angstrom": [[6.572, 7.265, 11.288], [4.267, 9.809, 8.936], [1.877, 2.57, 10.576], [3.408, 1.926, 16.92], [0.346, 2.089, 10.872], [1.011, 0.326, 6.889], [6.202, 9.382, 7.016], [8.396, 10.11, 12.648], [4.406, 6.244, 7.358], [1.91, 1.123, 5.788], [3.037, 5.492, 7.748], [6.726, 3.792, 5.328], [10.164, 8.204, 6.776], [1.283, 6.744, 9.978], [9.579, 0.716, 12.741], [4.719, 6.733, 16.888], [8.377, 2.812, 11.744], [7.624, 4.59, 7.746], [2.744, 1.283, 10.11], [6.967, 0.262, 12.977], [2.405, 3.149, 12.011], [4.999, 7.571, 13.371], [8.337, 10.475, 8.007], [10.288, 6.881, 9.318], [7.386, 8.302, 9.055], [1.901, 3.783, 9.492], [8.394, 9.301, 11.26], [5.408, 3.419, 7.61], [9.9, 5.67, 8.312], [2.24, 7.681, 10.92], [5.735, 0.465, 11.887], [10.489, 1.35, 7.594], [3.357, 1.663, 6.314], [1.444, 6.794, 13.722], [8.288, 2.269, 6.675], [8.558, 8.935, 13.801], [1.934, 5.259, 13.506], [2.249, 2.848, 14.601], [7.835, 7.94, 10.552], [9.252, 4.658, 5.824], [2.946, 2.609, 7.595], [0.332, 9.541, 6.163], [3.816, 7.279, 10.998], [2.288, 4.052, 7.924], [7.985, 3.82, 6.356], [8.599, 2.178, 9.31], [7.473, 2.471, 10.438], [4.647, 9.438, 7.395], [2.793, 10.303, 9.458], [0.233, 6.815, 6.141], [1.908, 10.267, 8.113], [6.268, 4.406, 8.599], [8.918, 1.454, 7.913], [4.84, 5.424, 5.992], [1.624, 3.68, 13.34], [10.433, 8.205, 8.39], [2.162, 9.238, 10.48], [6.567, 3.77, 10.036], [7.622, 9.087, 7.67], [9.133, 6.959, 10.447], [4.16, 0.255, 6.542], [5.475, 5.844, 8.566], [9.836, 2.222, 12.139], [4.175, 7.852, 7.148], [10.364, 5.351, 6.78], [8.543, 8.26, 6.617], [1.026, 4.237, 6.923], [5.133, 7.88, 11.834], [5.159, 3.984, 16.131], [4.233, 2.712, 5.398], [6.508, 1.195, 10.619], [5.255, 3.833, 6.013], [3.492, 9.118, 16.674], [6.65, 0.738, 24.611], [4.644, 2.527, 20.383], [6.654, 4.238, 24.621], [1.399, 0.736, 24.612], [0.221, 0.838, 20.96], [2.695, 9.479, 24.243], [10.232, 1.673, 16.342], [6.739, 7.049, 17.4], [9.421, 2.486, 22.852], [5.32, 7.577, 21.097], [6.385, 8.513, 15.758], [0.214, 4.218, 20.977], [9.092, 7.738, 24.664], [6.699, 5.985, 22.66], [10.116, 5.966, 20.147], [4.625, 3.544, 18.604], [6.695, 9.488, 22.654], [6.448, 5.952, 20.283], [2.956, 1.404, 19.84], [2.842, 4.695, 17.18], [6.937, 7.796, 19.17], [6.7, 2.495, 22.658], [10.226, 7.849, 20.949], [10.49, 6.336, 16.456], [1.447, 5.982, 22.66], [2.697, 2.482, 24.246], [6.651, 7.739, 24.613], [5.984, 9.368, 20.321], [0.398, 4.484, 16.109], [7.947, 9.485, 24.238], [4.167, 9.481, 22.852], [0.033, 0.736, 23.138], [7.948, 2.484, 24.242], [1.545, 7.356, 17.119], [7.948, 5.985, 24.245], [2.696, 5.98, 24.247], [0.032, 7.735, 23.139], [3.841, 7.732, 24.67], [3.053, 7.608, 18.34], [3.845, 4.23, 24.672], [6.521, 5.338, 18.246], [5.282, 7.732, 23.142], [8.26, 5.534, 20.506], [4.17, 5.983, 22.859], [1.469, 2.966, 16.618], [1.399, 7.732, 24.615], [0.036, 4.236, 23.142], [5.205, 4.466, 21.06], [0.407, 9.541, 20.173], [9.092, 0.733, 24.663], [9.419, 9.486, 22.846], [9.749, 6.082, 18.286], [3.84, 0.727, 24.665], [1.45, 2.492, 22.658], [4.217, 6.094, 19.233], [6.785, 2.611, 19.814], [5.273, 0.668, 21.018], [3.171, 5.65, 20.92], [5.286, 4.235, 23.146], [2.875, 3.762, 20.716], [1.234, 2.551, 20.407], [8.457, 10.118, 16.321], [4.172, 2.485, 22.858], [1.446, 9.483, 22.656], [9.095, 4.233, 24.666], [5.281, 0.733, 23.14], [8.51, 7.292, 16.291], [3.3, 0.223, 18.219], [1.403, 4.235, 24.62], [5.221, 1.106, 18.305], [9.42, 5.985, 22.856], [0.052, 3.245, 13.187], [6.917, 1.443, 18.662], [5.232, 9.475, 11.478], [10.03, 10.097, 18.46], [2.55, 10.349, 14.455], [0.241, 9.317, 15.561], [3.579, 1.503, 13.97], [4.584, 1.355, 12.447], [1.495, 7.61, 12.354], [5.253, 1.461, 15.203], [7.458, 10.447, 19.32], [2.478, 7.688, 14.707], [2.048, 9.264, 15.554], [4.445, 4.868, 17.56], [1.84, 6.598, 19.825], [5.218, 2.285, 16.581], [10.295, 0.078, 16.803], [4.526, 9.162, 18.983], [0.049, 6.788, 14.482], [8.036, 8.778, 15.421], [4.501, 7.802, 15.137], [2.087, 9.275, 19.228], [0.938, 2.789, 18.516], [1.602, 0.156, 17.004], [7.064, 2.156, 17.088]]}, "structure_after_r2SCAN": {"cell_angstrom": [10.5, 10.5, 30.0], "elements": "O O Si O O Si O Si Si O O O Si O O O O O O O O O O Si O O O O O Si Si O Si Si O O O O Si O O O O Si Si O Si Si Si O O Si Si O Si O O O Si O O O Si O Si O O Si O O O Si O O Hf O O O Hf O Hf O O O O O O Hf O O Hf O O O O O Hf O Hf O Hf O Hf O Hf Hf O Hf Hf Hf O Hf O O Hf O O Hf O Hf O Hf O O O O O O O O Hf Hf O Hf O O O O Hf O Hf O O O O V O O O O Mg O O O O O V V O V V O O V Mg O O O O", "tags": "1011100100000111101111000110011001011110001000101000001011010010000110101212212112111221121111211222112222122221212121221122122111121112222112121111111111111111111111111", "positions_angstrom": [[6.555, 7.286, 11.3], [4.267, 9.809, 8.936], [1.902, 2.564, 10.585], [3.525, 1.787, 17.021], [0.377, 2.076, 10.9], [1.011, 0.326, 6.889], [6.202, 9.382, 7.016], [8.412, 10.092, 12.696], [4.406, 6.244, 7.358], [1.91, 1.123, 5.788], [3.037, 5.492, 7.748], [6.726, 3.792, 5.328], [10.164, 8.204, 6.776], [1.27, 6.757, 10.024], [9.596, 0.697, 12.762], [4.85, 6.624, 17.005], [8.428, 2.823, 11.756], [7.624, 4.59, 7.746], [2.768, 1.273, 10.127], [6.99, 0.243, 13.039], [2.432, 3.144, 12.024], [5.058, 7.657, 13.439], [8.337, 10.475, 8.007], [10.288, 6.881, 9.318], [7.386, 8.302, 9.055], [1.912, 3.777, 9.5], [8.395, 9.268, 11.322], [5.408, 3.419, 7.61], [9.9, 5.67, 8.312], [2.232, 7.686, 10.969], [5.758, 0.485, 11.953], [10.489, 1.35, 7.594], [3.357, 1.663, 6.314], [1.505, 6.745, 13.786], [8.288, 2.269, 6.675], [8.598, 8.958, 13.908], [1.986, 5.208, 13.578], [2.31, 2.807, 14.664], [7.828, 7.936, 10.555], [9.252, 4.658, 5.824], [2.946, 2.609, 7.595], [0.332, 9.541, 6.163], [3.81, 7.298, 11.093], [2.288, 4.052, 7.924], [7.985, 3.82, 6.356], [8.599, 2.178, 9.31], [7.5, 2.492, 10.457], [4.647, 9.438, 7.395], [2.792, 10.295, 9.46], [0.233, 6.815, 6.141], [1.908, 10.267, 8.113], [6.268, 4.406, 8.599], [8.918, 1.454, 7.913], [4.84, 5.424, 5.992], [1.682, 3.627, 13.38], [10.433, 8.205, 8.39], [2.164, 9.237, 10.504], [6.584, 3.78, 10.043], [7.622, 9.087, 7.67], [9.122, 6.953, 10.441], [4.16, 0.255, 6.542], [5.475, 5.844, 8.566], [9.871, 2.204, 12.164], [4.175, 7.852, 7.148], [10.364, 5.351, 6.78], [8.543, 8.26, 6.617], [1.026, 4.237, 6.923], [5.141, 7.92, 11.881], [5.318, 3.849, 16.266], [4.233, 2.712, 5.398], [6.527, 1.231, 10.7], [5.255, 3.833, 6.013], [3.607, 8.996, 16.787], [6.762, 0.582, 24.757], [4.756, 2.379, 20.518], [6.765, 4.082, 24.767], [1.511, 0.58, 24.757], [0.36, 0.689, 21.102], [2.806, 9.322, 24.388], [10.382, 1.567, 16.477], [6.861, 6.94, 17.529], [9.532, 2.33, 22.998], [5.395, 7.407, 21.234], [6.477, 8.456, 15.906], [0.322, 4.072, 21.108], [9.203, 7.582, 24.809], [6.81, 5.828, 22.805], [10.242, 5.841, 20.271], [4.734, 3.413, 18.737], [6.807, 9.332, 22.8], [6.576, 5.799, 20.404], [3.075, 1.269, 19.975], [2.998, 4.579, 17.259], [7.034, 7.651, 19.316], [6.811, 2.338, 22.803], [10.341, 7.702, 21.101], [10.586, 6.278, 16.568], [1.559, 5.826, 22.805], [2.809, 2.326, 24.391], [6.763, 7.583, 24.758], [6.071, 9.212, 20.469], [0.483, 4.41, 16.301], [8.058, 9.328, 24.384], [4.279, 9.324, 22.998], [0.145, 0.58, 23.284], [8.059, 2.328, 24.388], [1.686, 7.227, 17.225], [8.059, 5.829, 24.39], [2.807, 5.824, 24.393], [0.144, 7.579, 23.284], [3.952, 7.576, 24.815], [3.17, 7.47, 18.466], [3.957, 4.074, 24.817], [6.644, 5.222, 18.37], [5.393, 7.576, 23.287], [8.39, 5.393, 20.634], [4.281, 5.826, 23.004], [1.57, 2.885, 16.71], [1.51, 7.576, 24.76], [0.148, 4.079, 23.288], [5.324, 4.324, 21.194], [0.52, 9.396, 20.312], [9.203, 0.576, 24.808], [9.53, 9.33, 22.992], [9.861, 6.094, 18.427], [3.951, 0.571, 24.811], [1.561, 2.336, 22.804], [4.327, 5.931, 19.333], [6.898, 2.457, 19.974], [5.37, 0.513, 21.162], [3.315, 5.519, 21.053], [5.398, 4.078, 23.291], [2.991, 3.633, 20.874], [1.349, 2.42, 20.53], [8.572, 10.034, 16.466], [4.284, 2.328, 23.004], [1.557, 9.327, 22.801], [9.207, 4.077, 24.811], [5.393, 0.576, 23.285], [8.605, 7.221, 16.385], [3.408, 0.098, 18.35], [1.514, 4.079, 24.766], [5.329, 0.992, 18.46], [9.531, 5.829, 23.001], [0.109, 3.185, 13.247], [7.027, 1.296, 18.813], [5.236, 9.512, 11.504], [10.143, 9.986, 18.607], [2.642, 10.298, 14.625], [0.343, 9.202, 15.714], [3.682, 1.455, 14.147], [4.624, 1.354, 12.582], [1.511, 7.585, 12.428], [5.396, 1.33, 15.349], [7.542, 10.288, 19.462], [2.557, 7.622, 14.781], [2.158, 9.167, 15.681], [4.585, 4.743, 17.683], [1.972, 6.472, 19.976], [5.358, 2.154, 16.726], [10.415, -0.033, 16.95], [4.632, 9.037, 19.117], [0.134, 6.727, 14.598], [8.122, 8.722, 15.534], [4.609, 7.724, 15.237], [2.185, 9.142, 19.353], [1.123, 2.69, 18.635], [1.713, -0.003, 17.158], [7.191, 2.009, 17.243]]}, "run_times": ["melt and quench of 2 cells with the learned potential PET-MAD, 64 runs (169 atoms): 4,422 to 5,879 s each on 4 vCPUs (AMD EPYC).", "r²SCAN relaxation, 128 runs (169 atoms): 109 to 1,428 s each on 16 vCPUs (AMD EPYC, Intel Xeon).", "HSE06 single point, 4 runs (169 atoms): 686 to 1,022 s each on 16 vCPUs (AMD EPYC)."]}